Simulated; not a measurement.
{"property": "core-level binding energies and their shifts (XPS)", "surface": "bare AlN(10-10)", "species": "MeOH (methanol), adsorbed whole. Its O is bonded to 1 Al of the surface.", "structure_from": "r²SCAN+rVV10 in our DFT code relaxed it, after a search with a learned potential. It's the lowest structure found in which the adsorbate stays whole, but the search also met a lower product of a reaction. In that functional it lies at -1.63 eV from the clean slab and the free adsorbate.", "series": ["Core levels after adsorption of water and the alcohols, ROH, on bare AlN(10-10), changing the group R", "Core levels after adsorption of MeOH on the bare nonpolar faces of hexagonal semiconductors, changing the compound", "Core levels after adsorption of MeOH on AlN(10-10), changing how the surface is ended"], "slab": "The slab was cut from the bulk crystal, with 4 bilayers and a bare, relaxed back. The lowest 2 are held. Here its cell has 48 Al, 48 N, C, O and 4 H in all, on 0.93 nm², which makes 1.08 of the added species per nm².", "definition": "A binding energy is the energy that takes one electron out of that atom's core shell, with the other electrons relaxed and the nuclei held, as in the main line of an X-ray photoelectron spectrum (XPS). It counts from the clean face's vacuum level, with the substrate's own lines held where they are on the clean face, as spectra are aligned in practice. A measured spectrum counts from the sample's Fermi level, and so lies several eV lower, so it's the distances between the lines here, the substrate's included, that compare with one. A shift is this line less the other, so that a positive one is a higher binding energy. Its initial-state part is the change in the depth of the shell's Kohn–Sham level without a hole, and its final-state part is the rest, which is negative where the hole is better screened. Satellites, multiplets and vibrations are left out.", "method": "Plane-wave PAW DFT in VASP 6.6.1, in r²SCAN, HSE06 and PBEsol, all on that one structure, with a cutoff of 450 eV, real-space projectors, Gaussian smearing of 0.05 eV, the Γ point, and the Coulomb kernel cut off across the vacuum. The PAW files are Al_GW, N_GW, C, O and H. Each energy is the difference of two self-consistent total energies, with and without the hole (ΔSCF). The hole is spherical and has no spin, and the rest of the core is frozen. The runs have no spin. The electron leaves the slab. Our own classical correction turns the thin slab, with a hole in every cell, into a thick solid with one hole. It treats the hole as a charge in a layered dielectric (after Komsa and Pasquarello, Phys. Rev. Lett. 110, 095505, 2013), whose permittivity is the slab's own answer to a field in r²SCAN. With a hole the bands' fillings are held, with few or no empty bands, so VASP's warnings of too few bands and of their order are expected. The energy is minimised until a step gains under 3 meV, or for at most 16 steps (twice, if those still gain over 30), in PBEsol from the ground state's orbitals, and then in each other functional from the last one's. That aims at the state which grows out of the ground state, though where the hole pulls an empty level down, electrons can drift into it. Charges are Bader's, from critic2, and count the hole's own. They're only a rough guide to a shift, since a hole makes its atom's basin swell, and the border between two atoms of one element moves easily. So a species' gain of Bader electrons overstates what the hole draws from the slab, most of all where its atom is bonded to the surface. A bond here is a distance within about 0.4 Å of the sum of two covalent radii.", "scale": "The calculation gives only differences, so each functional is made to match one measured line of each element, which no shift depends on: O 1s at 539.9 eV in H2O gas (as given by Ozaki et al., 2016); C 1s at 290.84 eV in CH4 gas (as given by Wang and Chong, 2025); Al 2p3/2 at 72.7 eV from the Fermi level in aluminium (as given by Preobrajenski et al., 2021), with HSE06 made to match r²SCAN on AlCl3 gas instead; N 1s at 405.52 eV in NH3 gas (as given by Jana and Herbert, 2023). ", "known_errors": "Our lab check was on OH, water and small molecules on oxides, half of them on TiO₂. r²SCAN missed 14 measured shifts between two lines of one element in one sample by 0.30 eV on average, or 11% of their mean size (HSE06 by 0.31 eV and PBEsol by 0.29 eV), and by 1.1 at most, and had the right sign in 14 of the 14 of 0.2 eV or more. It missed 4 distances between lines of unlike elements by 0.34 eV on average, or 0.16% (HSE06 by 0.26 eV and PBEsol by 0.53 eV), and by 0.5 at most. That met our own marks. It had no case like this one, with such a species on this sort of substrate, so these values' errors may be larger. The scale of Al is set in a metallic crystal, and carries over to other materials less well. On such scales r²SCAN's binding energies of gases were off from measurements by -0.1 to +0.1 eV for Sn, -1.2 to -0.3 eV for Ti, -1.1 to -0.3 eV for Cr, +0.3 to +0.4 eV for Fe and +0.2 to +0.9 eV for Co (at most 0.3%), and no other element was tested. A distance between such a line and another element's has that error too, and shifts between like compounds should be surer. On the molecules by which we chose the PAW files, r²SCAN's shifts differed on average from those of all-electron PySCF, whose whole core relaxes, by 0.03 eV for O (2%; 8 molecules; 0.05 eV in the final-state part alone), 0.05 eV for C (1%; 10 molecules; 0.03 eV in the final-state part alone), 0.15 eV for Al (6%; 6 molecules; 0.09 eV in the final-state part alone) and 0.04 eV for N (1%; 8 molecules; 0.02 eV in the final-state part alone). In tests on a few insulators and semiconductors, a line moved by 0.03 eV on average and 0.16 at most with the holes twice as far apart, at the same coverage (21 holes, in PBEsol); by 0.03 eV on average and 0.10 at most with a thicker slab (9 holes, in PBEsol); by 0.01 eV on average and 0.08 at most with a finer k-mesh (15 holes, in PBEsol); by 0.03 eV on average and 0.13 at most with a cutoff of 600 eV and exact projectors (9 holes, in r²SCAN). Between our thin slabs of one compound, the distance of the substrate's own lines from each other varies by up to about 0.4 eV (0.7 in SrTiO₃). No shift of a surface species from a free molecule was checked against measurements, and such a one also has the error of the face's vacuum level. The lines are for this coverage, and include the field of the species in the other cells. In three PBEsol tests outside metals, a quarter of the coverage moved a line by 0.14 to 0.37 eV, or 14 to 27% of the species' change to the vacuum level. A line also depends on its structure: bonds 0.02 Å shorter moved one molecule's Hf 4f by 0.22 eV.", "substrate": {"about": "Its own lines are of a hole on one atom near the clean slab's middle, which is only 4 Å under its outermost atoms, moved by their initial-state shifts to the mean of that element's atoms there.", "binding_energy_eV": {"Al 2p3/2": {"r²SCAN": 77.53, "HSE06": 77.4, "PBEsol": 77.48}, "N 1s": {"r²SCAN": 401.11, "HSE06": 401.12, "PBEsol": 401.35}}, "electronic_permittivity_in_the_slab's_middle_in_r²SCAN": 4.4, "change_of_the_vacuum_level_from_the_clean_face's_in_r²SCAN_eV": -1.0}, "lines": [{"line": "O 1s", "atom": "O1", "which_is": "O in MeOH, bonded to H and C, and to Al of the surface", "atoms_like_it_with_itself": 1, "bond_lengths_ang": {"H": [0.97], "C": [1.45], "surface Al": [1.9]}, "height_over_the_clean_face's_outermost_heavy_atom_ang": 1.8, "binding_energy_eV": {"r²SCAN": 539.89, "HSE06": 539.88, "PBEsol": 539.85}, "shifts": [{"from": "free MeOH's O bonded to H and C", "eV": {"r²SCAN": 0.79, "HSE06": 0.78, "PBEsol": 0.67}, "initial-state_part_in_r²SCAN_eV": 2.77, "final-state_part_in_r²SCAN_eV": -1.98}], "in_r²SCAN": {"bader_charge_without_and_with_the_hole_e": [-1.31, -0.85], "species'_gain_of_bader_electrons_with_the_hole": 0.2, "correction_for_the_hole's_images_already_included_eV": 3.63}}, {"line": "C 1s", "atom": "C2", "which_is": "C in MeOH, bonded to 3 H and O", "atoms_like_it_with_itself": 1, "bond_lengths_ang": {"H": [1.09, 1.09, 1.09], "O": [1.45]}, "height_over_the_clean_face's_outermost_heavy_atom_ang": 2.6, "binding_energy_eV": {"r²SCAN": 292.29, "HSE06": 292.38, "PBEsol": 292.13}, "shifts": [{"from": "free MeOH's C bonded to 3 H and O", "eV": {"r²SCAN": -0.22, "HSE06": -0.15, "PBEsol": -0.35}, "initial-state_part_in_r²SCAN_eV": 1.46, "final-state_part_in_r²SCAN_eV": -1.68}], "in_r²SCAN": {"bader_charge_without_and_with_the_hole_e": [0.4, -0.65], "species'_gain_of_bader_electrons_with_the_hole": 0.22, "correction_for_the_hole's_images_already_included_eV": 3.77}}, {"line": "Al 2p3/2", "atom": "Al3", "which_is": "surface Al bonded to 3 N, and to O of the species", "atoms_like_it_with_itself": 1, "bond_lengths_ang": {"N": [1.8, 1.86, 1.87], "species O": [1.9]}, "height_over_the_clean_face's_outermost_heavy_atom_ang": -0.1, "binding_energy_eV": {"r²SCAN": 78.17, "HSE06": 78.08, "PBEsol": 78.09}, "shifts": [{"from": "the substrate's own line", "eV": {"r²SCAN": 0.64, "HSE06": 0.67, "PBEsol": 0.61}, "initial-state_part_in_r²SCAN_eV": 0.38, "final-state_part_in_r²SCAN_eV": 0.26}], "in_r²SCAN": {"bader_charge_without_and_with_the_hole_e": [2.41, 2.73], "correction_for_the_hole's_images_already_included_eV": 3.29}}], "agreement_of_the_functionals": {"shifts_whose_sign_they_agree_on": 3, "shifts_whose_sign_they_disagree_on": 0, "their_mean_span": "0.13 eV, or 24% of the shifts' mean size"}, "clean_face's_top_atoms'_binding_energies_in_r²SCAN_eV": ["Al bonded to 3 N, 0.2 Å deep: 78.31", "Al bonded to 4 N, 0.8 Å deep: 77.14"], "structure": {"about": "In Å, with z along the outward normal. The atoms with lines are numbered, and the rest of the species and the slab's nearest atoms follow.", "cell_ang": [[10.556, 0.0, 0.0], [-4.685, 8.773, 0.0], [0.0, 0.0, 23.0]], "atoms": ["O1 0.00 0.00 0.00", "C2 1.05 -0.57 0.82", "Al3 -0.14 0.25 -1.88", "H 1.89 0.13 0.90", "H 0.65 -0.80 1.80", "H 1.37 -1.48 0.30", "H -0.31 0.87 0.30", "N -0.99 1.84 -1.81", "N -1.17 -1.09 -2.66", "N 1.55 0.36 -2.66", "N 1.37 -2.57 -1.80", "Al -2.62 1.61 -2.58", "Al 0.11 3.06 -2.58", "Al -1.46 -0.55 -4.48", "Al 1.26 0.90 -4.48", "Al 2.45 -1.31 -2.59", "Al -2.88 -1.18 -2.03", "Al -0.29 -2.77 -2.58", "Al 2.58 1.74 -2.05", "N 4.09 -1.10 -1.80", "N -2.36 1.11 -4.46", "N 0.38 2.57 -4.45", "N 0.18 -0.35 -5.35", "N -3.72 0.36 -1.81", "N 1.75 3.28 -1.80"]}, "run_times": ["the ground state of a slab in VASP, in PBEsol and then r²SCAN and then HSE06, with its answer to a field (102 atoms): 835 s on 16 vCPUs (AMD EPYC).", "a core hole of a slab in VASP, in PBEsol and then r²SCAN and then HSE06, 3 runs (102 atoms): 318 to 512 s each on 16 vCPUs (AMD EPYC)."]}